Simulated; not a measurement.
{"property": "hyperfine couplings of a paramagnetic defect, as ESR and ENDOR would see them", "host": "orthorhombic Si₂N₂O", "formula": "Si2N2O", "defect": "B on a site of Si next to N on a site of O", "symbol": "B_Si–N_O", "charge": 0, "spin_S": "1", "method": "Every coupling is calculated by DFT, and not measured, in the plane-wave PAW program VASP 6.6.1 (a patched build), with the tensors as in Szász, Hornos, Marsman and Gali (Phys. Rev. B 88, 075202). Each is under its method's name: the screened hybrid HSE06; DD-PBE0, an unscreened hybrid with a share of 1/ε∞ = 0.311 of exact exchange (with ε∞ from r²SCAN in our DFT code); the meta-GGA r²SCAN; or the GGA PBEsol. With less exact exchange a trapped carrier tends to spread further. The cell has 160 sites, on r²SCAN's lattice from our DFT code, with the Γ point alone, a cutoff of 400 eV and the PAW files B, N, O and Si_GW. The starting structure and the spin came from an earlier search over sites, shapes and spins, in r²SCAN and HSE06 in our DFT code. HSE06 relaxed it at that spin, aiming at forces under 0.05 eV/Å. Each method was then made self-consistent at that one structure and spin, from HSE06's orbitals. The contact term includes VASP's perturbative term for the core's polarisation at B, N and O, which VASP finds with a GGA's potential in every method. It leaves out the frozen core's polarisation at Si. The calculation is scalar-relativistic, with no spin–orbit coupling, and so has no g shift and no orbital term. It has no vibrations either. Nuclear spins, moments and abundances are from EasySpin's table, after Stone (IAEA INDC(NDS)-0658 and 0650).", "lab_check": "For nuclei other than transition-metal guests' own, the method passed its check against 73 measured couplings of 45 centres: HSE06's median error in a coupling's size was 7%, with 65 within 30%. DD-PBE0's was 7%, r²SCAN's 10% and PBEsol's 19%. HSE06's median error in 16 measured quadrupole couplings' sizes was 8%, and 58 of 71 centres had the point group of their source's model. Signs weren't checked, and many of the measured values were read from abstracts or from others' tables. Another 8 measured centres have no finished calculation.", "known_error": "In tests in HSE06 on a few centres, the largest coupling of the atom with the most spin changed by up to 7% in a cell twice as large (5 centres, in SiC, AlN, Si₃N₄ and HfO₂), by up to 3% with a higher cutoff and finer grids (9 centres), and by under 1% when relaxed further (10). In the first two of those tests, weaker couplings changed by up to 11% and 6%. All of those were at the Γ point. For five more centres in smaller cells of InGaZnO₄, In₂O₃ and ZnO, three of them at a mean-value point, the higher cutoff and finer grids changed none by over 4%. In narrower gaps the spin reaches further, and the errors are larger: for Se⁺ in Si, in PBEsol, 512 sites on a mesh changed the nearest Si's coupling by about 20%, and a weaker one by over a factor of two. Each PAW file was tested on a few small radicals or free ions, against all-electron X2C in PySCF in the same functional, with the coupling's operator by our own code. Each isotope below has VASP's error in a for the worst test with s-like spin, and for the worst with pure p or d spin, whose a comes from polarisation alone, where there was such a test. Those errors are percentages of the all-electron HSE06 value, and a positive one lies on the side away from zero. With p or d spin, much of r²SCAN's and PBEsol's difference from HSE06 in a is this error in the core's treatment, so b and the atoms' spins compare the functionals more fairly. The field gradients weren't tested in that way. Quadrupole couplings of B, Zn, Ga, Ge and In may be somewhat off. Searching 61 defects again, with three times the random moves, found a lower state at 7 of their 183 stable charges (4%).", "definitions": "Couplings are for H = S·A·I, with the state's whole spin S, and include the sign of the isotope's magnetic moment. The isotropic part a is the contact term. The axial part b is half of the dipolar principal value of largest size, so an axial tensor has a + 2b along its axis and a − b across it. At g = 2, 28.0 MHz splits a line by 1 mT. Vzz is the electric field gradient's principal value of largest size, and η is |Vxx − Vyy|/|Vzz|. In the methods other than HSE06, b and Vzz are from the principal values whose axes lie nearest to HSE06's. An atom's spin is the net spin, in electrons, of all the space that is nearer to it than to any other atom, so a vacancy's is shared among its neighbours. The parts by angular momentum are those within its PAW sphere, which misses much of a diffuse orbital and can take in some of a neighbour's. Places are in Å from the defect's middle. They and the axes are in the Cartesian frame of the primitive cell below. A small v is a vacancy.", "structure_in_HSE06": {"in_words": "One B lies on a 4-fold site of Si, with 4 N at 1.55 to 1.59 Å. One N lies 0.30 Å from a 2-fold site of O, with 1 B at 1.59 Å and 1 Si at 1.80 Å. Those two atoms are 1.59 Å apart.", "atoms_as_element_x_y_z_spin": ["B -0.79 -0.10 -0.06 -0.02", "N 0.79 0.10 0.06 1.61", "N -1.46 1.10 0.65 0.06", "N -1.02 -1.46 0.67 0.09", "N -1.00 -0.21 -1.60 0.12", "Si 2.57 -0.08 -0.08 0.00"]}, "spin_on_all_atoms_by_element": {"HSE06": {"B": -0.03, "N": 1.98, "O": 0.02, "Si": 0.02}, "DD-PBE0": {"B": -0.03, "N": 1.99, "O": 0.02, "Si": 0.02}, "r²SCAN": {"B": -0.03, "N": 1.98, "O": 0.03, "Si": 0.02}, "PBEsol": {"B": -0.02, "N": 1.93, "O": 0.04, "Si": 0.04}}, "isotopes": {"¹⁴N": {"I": "1", "γ/2π_MHz/T": 3.078, "Q_barn": 0.02044, "natural_abundance_percent": 99.632, "tests_on_radicals": {"with s-like spin": {"all_electron_a_in_HSE06_MHz": 127, "VASP's_error_percent": {"HSE06": 2, "r²SCAN": 13, "PBEsol": 5}}, "with pure p spin": {"all_electron_a_in_HSE06_MHz": 26.2, "VASP's_error_percent": {"HSE06": 6, "r²SCAN": 67, "PBEsol": 22}}, "VASP's_error_in_b_in_HSE06_percent": 3}}, "¹¹B": {"I": "3/2", "γ/2π_MHz/T": 13.663, "Q_barn": 0.04059, "natural_abundance_percent": 80.1, "tests_on_radicals": {"with s-like spin": {"all_electron_a_in_HSE06_MHz": 375, "VASP's_error_percent": {"HSE06": 1, "r²SCAN": 2, "PBEsol": 4}}, "with pure p spin": {"all_electron_a_in_HSE06_MHz": -22.0, "VASP's_error_percent": {"HSE06": 99, "r²SCAN": -81, "PBEsol": 5}}, "VASP's_error_in_b_in_HSE06_percent": 2}}, "²⁹Si": {"I": "1/2", "γ/2π_MHz/T": -8.465, "natural_abundance_percent": 4.6832, "tests_on_radicals": {"with s-like spin": {"all_electron_a_in_HSE06_MHz": -416, "VASP's_error_percent": {"HSE06": 1, "r²SCAN": -5, "PBEsol": 2}}, "with pure p spin": {"all_electron_a_in_HSE06_MHz": -145, "VASP's_error_percent": {"HSE06": 3, "r²SCAN": -15, "PBEsol": 8}}, "VASP's_error_in_b_in_HSE06_percent": -1}}, "¹⁷O": {"I": "5/2", "γ/2π_MHz/T": -5.774, "Q_barn": -0.0256, "natural_abundance_percent": 0.038, "tests_on_radicals": {"with s-like spin": {"all_electron_a_in_HSE06_MHz": -275, "VASP's_error_percent": {"HSE06": 3, "r²SCAN": 15, "PBEsol": 6}}, "with pure p spin": {"all_electron_a_in_HSE06_MHz": -58.8, "VASP's_error_percent": {"HSE06": 5, "r²SCAN": 69, "PBEsol": 19}}, "VASP's_error_in_b_in_HSE06_percent": 2}}}, "about_the_shells": "No symmetry was imposed on the runs. The approximate point group has those of the crystal's operations that keep the nearby atoms within 0.07 Å (0.2 Å in a flexible network, if its bonds match), and the main spins and their couplings within 15%, in HSE06 or on a mesh if one was run. Spins and tensors are averaged over it, since the supercell and its k-point often have less symmetry than the defect. Where they split like nuclei by more than that, the group found is too low. A shell is the nuclei of one element that lie about as far from the defect's middle and whose principal values match within about 5% of the largest, by symmetry or by chance. Its values are their mean, and its place, neighbours and axis are those of one of them. Only the defect's own atoms, those with the most spin and the most strongly coupled are given, and none that lies nearly as close to the defect's image in the next cell. The values are for one frozen structure, whose spin can be gathered on fewer atoms than ESR finds. A real centre that hops or tunnels between like distortions shows their average, and one on another of the host's sites may differ.", "approximate_point_group": "C1", "shells": [{"nucleus": "¹⁴N", "count": 1, "role": "the defect's own and the one with the most spin in HSE06", "place_Å": "0.79 0.10 0.06", "neighbours": "1 B at 1.59 Å and 1 Si at 1.80 Å", "spin_on_each_atom": {"HSE06": 1.608, "DD-PBE0": 1.652, "r²SCAN": 1.528, "PBEsol": 1.383}, "spin_in_its_sphere_in_HSE06": {"s": 0.038, "p": 1.063}, "isotropic_a_MHz": {"HSE06": 24.9, "DD-PBE0": 26.8, "r²SCAN": 46.1, "PBEsol": 17.3}, "core's_part_of_a_in_HSE06_MHz": -40.2, "axial_b_MHz": {"HSE06": -20.3, "DD-PBE0": -20.8, "r²SCAN": -19.3, "PBEsol": -17.0}, "principal_values_in_HSE06_MHz": [45.9, 44.4, -15.6], "axis_of_b_in_HSE06": "1.00 0.01 -0.03", "quadrupole_coupling_eQVzz/h_MHz": {"HSE06": -3.58, "DD-PBE0": -3.79, "r²SCAN": -3.22, "PBEsol": -2.56}, "η_in_HSE06": 0.06}, {"nucleus": "¹¹B", "count": 1, "role": "the defect's own", "place_Å": "-0.79 -0.10 -0.06", "from_the_nearest_atom_with_the_most_spin_Å": 1.59, "neighbours": "4 N at 1.55 to 1.59 Å", "spin_on_each_atom": {"HSE06": -0.025, "DD-PBE0": -0.026, "r²SCAN": -0.032, "PBEsol": -0.017}, "spin_in_its_sphere_in_HSE06": {"s": -0.007, "p": -0.027}, "isotropic_a_MHz": {"HSE06": -15.3, "DD-PBE0": -16.0, "r²SCAN": -18.3, "PBEsol": -12.7}, "core's_part_of_a_in_HSE06_MHz": 1.93, "axial_b_MHz": {"HSE06": 2.39, "DD-PBE0": 2.48, "r²SCAN": 2.02, "PBEsol": 1.96}, "principal_values_in_HSE06_MHz": [-17.8, -17.6, -10.6], "axis_of_b_in_HSE06": "0.99 0.11 0.06", "quadrupole_coupling_eQVzz/h_MHz": {"HSE06": 0.97, "DD-PBE0": 1.04, "r²SCAN": 0.84, "PBEsol": 0.64}, "η_in_HSE06": 0.13}, {"nucleus": "²⁹Si", "count": 1, "place_Å": "2.57 -0.08 -0.08", "from_the_nearest_atom_with_the_most_spin_Å": 1.8, "neighbours": "4 N at 1.70 to 1.80 Å", "spin_on_each_atom": {"HSE06": 0.005, "DD-PBE0": 0.004, "r²SCAN": -0.002, "PBEsol": 0.011}, "spin_in_its_sphere_in_HSE06": {"s": -0.005, "p": -0.014, "d": 0.008}, "isotropic_a_MHz": {"HSE06": 21.6, "DD-PBE0": 22.7, "r²SCAN": 23.3, "PBEsol": 18.2}, "axial_b_MHz": {"HSE06": -0.47, "DD-PBE0": -0.46, "r²SCAN": -0.34, "PBEsol": -0.46}, "principal_values_in_HSE06_MHz": [22.3, 21.9, 20.7], "axis_of_b_in_HSE06": "0.94 0.35 0.02"}, {"nucleus": "¹⁴N", "count": 1, "place_Å": "-1.00 -0.21 -1.60", "from_the_nearest_atom_with_the_most_spin_Å": 2.45, "neighbours": "1 B at 1.56 Å and 2 Si at 1.73 Å", "spin_on_each_atom": {"HSE06": 0.117, "DD-PBE0": 0.106, "r²SCAN": 0.139, "PBEsol": 0.157}, "spin_in_its_sphere_in_HSE06": {"s": 0.007, "p": 0.083}, "isotropic_a_MHz": {"HSE06": 8.47, "DD-PBE0": 8.53, "r²SCAN": 9.9, "PBEsol": 7.81}, "core's_part_of_a_in_HSE06_MHz": -3.05, "axial_b_MHz": {"HSE06": 3.28, "DD-PBE0": 3.02, "r²SCAN": 3.82, "PBEsol": 4.02}, "principal_values_in_HSE06_MHz": [15.0, 5.28, 5.1], "axis_of_b_in_HSE06": "0.90 0.31 0.31", "quadrupole_coupling_eQVzz/h_MHz": {"HSE06": -2.01, "DD-PBE0": -2.11, "r²SCAN": -1.75, "PBEsol": -1.55}, "η_in_HSE06": 0.46}, {"nucleus": "¹⁴N", "count": 1, "place_Å": "-1.02 -1.46 0.67", "from_the_nearest_atom_with_the_most_spin_Å": 2.47, "neighbours": "1 B at 1.56 Å and 2 Si at 1.72 Å", "spin_on_each_atom": {"HSE06": 0.086, "DD-PBE0": 0.079, "r²SCAN": 0.101, "PBEsol": 0.12}, "spin_in_its_sphere_in_HSE06": {"s": 0.006, "p": 0.062}, "isotropic_a_MHz": {"HSE06": 6.27, "DD-PBE0": 6.42, "r²SCAN": 7.09, "PBEsol": 5.45}, "core's_part_of_a_in_HSE06_MHz": -2.28, "axial_b_MHz": {"HSE06": 2.43, "DD-PBE0": 2.25, "r²SCAN": 2.77, "PBEsol": 3.05}, "principal_values_in_HSE06_MHz": [11.1, 3.93, 3.76], "axis_of_b_in_HSE06": "0.92 0.20 -0.33", "quadrupole_coupling_eQVzz/h_MHz": {"HSE06": -2.16, "DD-PBE0": -2.25, "r²SCAN": -1.95, "PBEsol": -1.73}, "η_in_HSE06": 0.3}, {"nucleus": "¹⁴N", "count": 1, "place_Å": "-1.46 1.10 0.65", "from_the_nearest_atom_with_the_most_spin_Å": 2.53, "neighbours": "1 B at 1.55 Å and 2 Si at 1.72 to 1.73 Å", "spin_on_each_atom": {"HSE06": 0.059, "DD-PBE0": 0.052, "r²SCAN": 0.075, "PBEsol": 0.091}, "spin_in_its_sphere_in_HSE06": {"s": 0.003, "p": 0.044}, "isotropic_a_MHz": {"HSE06": 2.36, "DD-PBE0": 2.53, "r²SCAN": 2.77, "PBEsol": 1.68}, "core's_part_of_a_in_HSE06_MHz": -1.66, "axial_b_MHz": {"HSE06": 1.79, "DD-PBE0": 1.63, "r²SCAN": 2.17, "PBEsol": 2.43}, "principal_values_in_HSE06_MHz": [5.93, 0.64, 0.5], "axis_of_b_in_HSE06": "1.00 0.01 -0.03", "quadrupole_coupling_eQVzz/h_MHz": {"HSE06": -2.15, "DD-PBE0": -2.23, "r²SCAN": -1.92, "PBEsol": -1.73}, "η_in_HSE06": 0.39}, {"nucleus": "¹⁴N", "count": 1, "place_Å": "2.93 -1.56 0.70", "from_the_nearest_atom_with_the_most_spin_Å": 2.79, "neighbours": "3 Si at 1.71 to 1.73 Å", "spin_on_each_atom": {"HSE06": 0.038, "DD-PBE0": 0.036, "r²SCAN": 0.045, "PBEsol": 0.052}, "spin_in_its_sphere_in_HSE06": {"s": 0.002, "p": 0.028}, "isotropic_a_MHz": {"HSE06": 2.65, "DD-PBE0": 2.67, "r²SCAN": 3.18, "PBEsol": 2.57}, "core's_part_of_a_in_HSE06_MHz": -1.04, "axial_b_MHz": {"HSE06": 1.16, "DD-PBE0": 1.11, "r²SCAN": 1.33, "PBEsol": 1.38}, "principal_values_in_HSE06_MHz": [4.98, 1.59, 1.4], "axis_of_b_in_HSE06": "0.93 -0.21 0.30", "quadrupole_coupling_eQVzz/h_MHz": {"HSE06": -2.18, "DD-PBE0": -2.22, "r²SCAN": -2.03, "PBEsol": -1.93}, "η_in_HSE06": 0.11}, {"nucleus": "¹⁷O", "count": 1, "place_Å": "-3.46 0.72 -2.24", "from_the_nearest_atom_with_the_most_spin_Å": 4.86, "neighbours": "2 Si at 1.62 to 1.63 Å", "spin_on_each_atom": {"HSE06": 0.004, "DD-PBE0": 0.003, "r²SCAN": 0.006, "PBEsol": 0.008}, "spin_in_its_sphere_in_HSE06": {"p": 0.003}, "isotropic_a_MHz": {"HSE06": -1.87, "DD-PBE0": -1.65, "r²SCAN": -2.61, "PBEsol": -2.91}, "core's_part_of_a_in_HSE06_MHz": 0.24, "axial_b_MHz": {"HSE06": -0.38, "DD-PBE0": -0.33, "r²SCAN": -0.51, "PBEsol": -0.63}, "principal_values_in_HSE06_MHz": [-2.62, -1.55, -1.44], "axis_of_b_in_HSE06": "0.71 -0.68 0.21", "quadrupole_coupling_eQVzz/h_MHz": {"HSE06": -5.41, "DD-PBE0": -5.44, "r²SCAN": -5.16, "PBEsol": -5.09}, "η_in_HSE06": 0.05}], "zero_field_splitting": {"about": "It's for H = D(Sz² − S(S+1)/3) + E(Sx² − Sy²), and has only the electrons' magnetic dipole interaction, in one spin-polarised determinant. That leaves out spin–orbit coupling, which matters beside heavier atoms, or where two spins share one atom or a diatomic. It isn't corrected for spin contamination, which can change it by tens of per cent. A D or an E under about 150 MHz can be wholly the supercell's, and where E is near D/3, D's sign means little. Unless symmetry makes it zero, a small E beside a large D is rough, and is given only as a bound. It missed its check against 8 measured centres in diamond, SiC and h-BN: HSE06's median error in D's size was 42%, with 6 too large, and PBEsol's was 23%.", "D_MHz": {"HSE06": 42468, "DD-PBE0": 45063, "r²SCAN": 39764, "PBEsol": 29542}, "size_of_E_MHz": {"HSE06": "under 470", "DD-PBE0": "under 480", "r²SCAN": "under 540", "PBEsol": "under 410"}, "axis_in_HSE06": "1.00 0.02 -0.03"}, "agreement_between_methods": {"about": "Each is against HSE06. The overlap is 1 − Σ|s − s′|/Σ(|s| + |s′|) over all atoms, and is 1 where their spins are the same. The counts and the mean are over the shells above that have a principal value of 5 MHz or more in HSE06, and the mean is of the changes' sizes, in the principal value whose axis lies nearest to that of HSE06's largest.", "DD-PBE0": {"overlap_of_the_atoms'_spins": 0.98, "shells_with_the_same_sign_of_a": "6 of 6", "same_strongest_shell": true, "mean_change_in_the_largest_principal_value_percent": 4}, "r²SCAN": {"overlap_of_the_atoms'_spins": 0.95, "shells_with_the_same_sign_of_a": "6 of 6", "same_strongest_shell": true, "mean_change_in_the_largest_principal_value_percent": 20}, "PBEsol": {"overlap_of_the_atoms'_spins": 0.89, "shells_with_the_same_sign_of_a": "6 of 6", "same_strongest_shell": true, "mean_change_in_the_largest_principal_value_percent": 12}}, "host_crystal": {"space_group": "Cmc2_1", "primitive_cell_Å": ["0.0000 0.0000 4.8559", "4.4423 2.7505 0.0000", "-4.4423 2.7505 0.0000"], "supercell_matrix": [[-2, 2, 1], [-2, -2, -1], [0, -2, 1]], "nearest_image_Å": 13.5}, "run_times": ["a rough start in PBEsol or PBEsol+U, an HSE06 relaxation, and the couplings in HSE06 and then in the three other methods, in VASP (160 atoms): 4,140 s on 16 vCPUs (Intel Xeon)."]}